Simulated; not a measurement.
{"formula": "C13H12Br2N4OPb", "space_group": "P-1", "property": "spin–orbit splittings at the band edges", "method": {"name": "r²SCAN with spin–orbit coupling", "program": "dft", "known_error": "In our tests on 11 semiconductors with no atom heavier than tellurium, r²SCAN's split-off energies were typically 5% under the measured ones (in Carrier and Wei, arXiv:cond-mat/0403409), while its gaps are usually too narrow, and its spin splittings have had only one test against measurement (Sakano et al., arXiv:1205.3005)."}, "notes": ["The bands, and so the gap, were made self-consistent with spin–orbit coupling, with no atom moved.", "The crystal has an inversion, which with time reversal keeps every level twofold, so no band's spins are split.", "Coordinates of k are in the reciprocal axes of the conventional cell.", "The remaining notes are on the crystal's structure and ground state.", "The gap in r²SCAN+rVV10 is typically 20 to 30% too narrow, by our tests."], "values": {"r²SCAN_gap_without_the_coupling_eV": 2.3, "r²SCAN_gap_with_the_coupling_eV": 2.27, "valence_top_at": "zone-boundary point k = (0.5, −0.5, 0)", "conduction_bottom_at": "near k = (−0.33, 0.21, 0.04)", "valence_spin_splitting_meV": 0, "valence_spin_splitting_coefficient_α_eV_Å": 0, "conduction_spin_splitting_meV": 0, "conduction_spin_splitting_coefficient_α_eV_Å": 0}, "structure": {"cell": {"a": 8.211, "b": 8.58, "c": 10.857, "alpha": 101.19, "beta": 92, "gamma": 95.13}, "sites": [["Pb", "2i", 0.1199, 0.1652, 0.1659], ["C", "2i", 0.0111, 0.7827, 0.4332], ["C", "2i", 0.0656, 0.8576, 0.3368], ["C", "2i", 0.122, 0.6959, 0.4984], ["C", "2i", 0.1241, 0.5343, 0.7696], ["C", "2i", 0.1509, 0.2031, 0.5341], ["C", "2i", 0.1762, 0.3791, 0.9306], ["C", "2i", 0.1838, 0.0482, 0.6922], ["C", "2i", 0.2401, 0.4517, 0.8361], ["C", "2i", 0.2492, 0.1183, 0.5975], ["C", "2i", 0.2724, 0.643, 0.4354], ["C", "2i", 0.4024, 0.4324, 0.8071], ["C", "2i", 0.4172, 0.2726, 0.9639], ["C", "2i", 0.4917, 0.3415, 0.8719], ["O", "2i", 0.0204, 0.4631, 0.2025], ["N", "2i", 0.0287, 0.0596, 0.7235], ["N", "2i", 0.0779, 0.6711, 0.6067], ["N", "2i", 0.182, 0.5967, 0.672], ["N", "2i", 0.2625, 0.2927, 0.9932], ["H", "2i", 0.05, 0.3889, 0.9543], ["H", "2i", 0.1909, 0.8544, 0.308], ["H", "2i", 0.1997, 0.2589, 0.4601], ["H", "2i", 0.2433, 0.6034, 0.3349], ["H", "2i", 0.257, 0.9813, 0.7446], ["H", "2i", 0.3054, 0.6214, 0.6657], ["H", "2i", 0.3181, 0.5442, 0.4715], ["H", "2i", 0.371, 0.7405, 0.4505], ["H", "2i", 0.3749, 0.1053, 0.5734], ["H", "2i", 0.382, 0.6767, 0.1469], ["H", "2i", 0.4601, 0.4872, 0.7355], ["H", "2i", 0.4828, 0.1998, 0.0161], ["Br", "2i", 0.195, 0.8747, 0.9956], ["Br", "2i", 0.4505, 0.1865, 0.2972]], "relaxed_in": "r²SCAN+rVV10", "starting_structure": "a measured one from the Crystallography Open Database"}, "ground_state": {"method": "r²SCAN+rVV10", "program": "dft", "energy_above_hull_meV_per_atom": 219, "magnetic_order": "none"}, "notes_on_the_results": {"notes": ["Without the coupling, neither edge is a threefold level that lies clear of the other bands, so no split-off energy is given."]}, "run_times": {"this_property": ["r²SCAN single point, 2 runs (66 atoms): 12 s (18 k-points) and 27 s (60 k-points) on 16 vCPUs (AMD EPYC).", "r²SCAN single point with band energies, 3 runs (66 atoms, 18 k-points): from 18 s (bands at 15 k-points) to 36 s (bands at 84 k-points) on 16 vCPUs (AMD EPYC), summing to 81 s.", "r²SCAN+SOC single point with band energies (66 atoms, 18 k-points, with a search for the band edges over many further k-points): 39 s on 16 vCPUs (AMD EPYC).", "Together these used 42 vCPU-minutes."]}}